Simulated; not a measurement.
{"formula": "Al", "space_group": "Fm-3m", "property": "dilute substitutional solute", "of": {"solute": "Nb"}, "method": {"name": "r²SCAN supercell, relaxed in a fixed cell and corrected for its strain", "program": "dft", "known_error": "In pure non-magnetic metals, plain r²SCAN missed 22 measured heats of solution by 0.13 eV on average and up to 0.5, 32 changes of volume by 0.6 Å³ and up to 3.8, with transition metals' the worst, and 18 bindings with a vacancy by 0.07 eV and up to 0.2, and all three heats at saturation were 0.3 to 0.7 eV too high."}, "notes": ["One atom of Nb took the place of one of Al in a supercell of 48 atoms that repeats every 9.8 Å, and the atoms were relaxed in the fixed cell.", "No site between the atoms was calculated. Each relaxation kept its starting symmetry, so a lower form with less would have been missed. Zero-point motion and the entropy of vibrations are left out."], "caution": "The crystal's structure or ground state is in some doubt; see the notes after the results.", "structure": {"cell": {"a": 3.993}, "sites": [["Al", "4a", 0, 0, 0]], "relaxed_in": "r²SCAN", "starting_structure": "a measured one from the Crystallography Open Database"}, "values": {"replaces": "Al", "heat_of_solution_from_its_element_eV": -1.03, "heat_of_solution_at_saturation_eV": 0.89, "change_of_volume_Å3_per_solute_atom": 2.2, "strongest_binding_with_a_neighbouring_vacancy_eV": -0.32}, "ground_state": {"method": "r²SCAN", "program": "dft", "energy_above_hull_meV_per_atom": 0, "magnetic_order": "none"}, "notes_on_the_results": {"notes": ["Its heat of solution is −1.03 eV, counted from bcc Nb (space group Im-3m), so dissolving it gives off heat. At saturation the heat is 0.89 eV, with a chemical potential, counted from the element at 0 K, of −1.92 eV for Nb, in equilibrium with solid NbAl₃ from the Materials Project. The higher that is, the less dissolves.", "Relaxing moves the nearest atoms: 12 Al by 0.01 Å inwards on average. By the cell's stress and the host's bulk modulus, each atom of Nb would swell the crystal by 2.2 Å³, or 14% of a mean atom's volume. The Nb has next to no moment.", "Its binding energy with a vacancy of Al at 2.82 Å is −0.32 eV, so they repel. There the Nb moves 0.05 Å away from the empty site. That is counted from the solute and the vacancy in cells of their own, with every cell corrected for its strain.", "The remaining notes are on the crystal's structure and ground state.", "Learned potentials relaxed some other structures of this formula and put them higher, and DFT didn't calculate them, so one may still be lower."]}, "run_times": {"this_property": ["Choice of a supercell: 5 s on 16 vCPUs (Intel Xeon).", "r²SCAN single point, 3 runs (1 atom, 10,080 k-points): 21 to 46 s each on 4 vCPUs (Intel Xeon), summing to 1.8 min.", "r²SCAN single point, 5 runs: from 17 s (48 atoms, 3×3×3 k-mesh, spin-polarised) to 1.9 min (47 atoms, 210 k-points) on 16 vCPUs, summing to 4.5 min.", "r²SCAN relaxation in a fixed cell, 6 runs (3×3×3 k-mesh): from 11 s (48 atoms, 4 steps) to 23 s (47 atoms, 5 steps) on 16 vCPUs, summing to 96 s.", "Together these used 1.8 vCPU-hours.", "Its runs, timed or not, include those on the perfect crystal, but not any shared ones behind its elements' energies and its competing phases."]}}